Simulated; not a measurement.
{"formula": "K2Na(NH2)3", "space_group": "P4_2/m", "property": "infrared spectrum", "method": {"name": "r²SCAN, from the harmonic vibrations at Γ and the Born charges", "program": "dft", "known_error": "In our tests of r²SCAN on 200 measured infrared and Raman lines of 41 crystals, half of the frequencies were within 1.6% and nine in ten within 7%, soft ones worst, but no intensity was compared with a measurement."}, "notes": ["By symmetry, the optical modes are 17Ag + 18Bg + 17Eg, seen in Raman spectra alone; 16Au + 20Eu, seen in infrared spectra alone; and 16Bu, seen in neither.", "Only a few kinds of bond are examined in naming a mode's motion, so it may also stretch others.", "The lines are at their harmonic, transverse frequencies. Stability away from Γ wasn't calculated. Intensities are areas, averaged over directions and for a mole of the formula as it's written. A relative one has the largest as 100, and is null where symmetry forbids the line. Brackets give the direction of the field that is absorbed. Only the main shares of the kinetic energy are given.", "Harmonic stretches of bonds to H lie several per cent above the real ones.", "The remaining notes are on the crystal's structure and ground state.", "The gap in r²SCAN is typically 20 to 30% too narrow, by our tests."], "values": {"infrared_active_lines": 36, "strongest_line_cm-1": 146, "its_intensity_km_per_mol": 310, "total_intensity_km_per_mol": 2195, "highest_polar_longitudinal_frequency_cm-1": 3453, "lines": [{"frequency_cm-1": 61, "symmetry": "Au (∥ c)", "relative_intensity": 10, "raman_active": false, "kinetic_energy": "K 77%, N 20%"}, {"frequency_cm-1": 61, "symmetry": "Eu (⊥ c)", "relative_intensity": 0, "raman_active": false, "kinetic_energy": "K 53%, Na 22%, N 21%"}, {"frequency_cm-1": 62, "symmetry": "Eg", "relative_intensity": null, "raman_active": true, "kinetic_energy": "K 61%, N 27%"}, {"frequency_cm-1": 75, "symmetry": "Bg", "relative_intensity": null, "raman_active": true, "kinetic_energy": "K 81%"}, {"frequency_cm-1": 82, "symmetry": "Eg", "relative_intensity": null, "raman_active": true, "kinetic_energy": "K 69%, N 18%"}, {"frequency_cm-1": 84, "symmetry": "Bu", "relative_intensity": null, "raman_active": false, "kinetic_energy": "K 61%, N 24%"}, {"frequency_cm-1": 85, "symmetry": "Au (∥ c)", "relative_intensity": 6, "raman_active": false, "kinetic_energy": "K 79%"}, {"frequency_cm-1": 85, "symmetry": "Bu", "relative_intensity": null, "raman_active": false, "kinetic_energy": "K 90%"}, {"frequency_cm-1": 97, "symmetry": "Eu (⊥ c)", "relative_intensity": 2, "raman_active": false, "kinetic_energy": "K 82%"}, {"frequency_cm-1": 104, "symmetry": "Eg", "relative_intensity": null, "raman_active": true, "kinetic_energy": "K 59%, N 22%"}, {"frequency_cm-1": 108, "symmetry": "Eu (⊥ c)", "relative_intensity": 3, "raman_active": false, "kinetic_energy": "K 74%"}, {"frequency_cm-1": 112, "symmetry": "Bg", "relative_intensity": null, "raman_active": true, "kinetic_energy": "K 85%"}, {"frequency_cm-1": 116, "symmetry": "Ag", "relative_intensity": null, "raman_active": true, "kinetic_energy": "K 54%, Na 28%, N 16%"}, {"frequency_cm-1": 117, "symmetry": "Eu (⊥ c)", "relative_intensity": 21, "raman_active": false, "kinetic_energy": "K 75%"}, {"frequency_cm-1": 117, "symmetry": "Au (∥ c)", "relative_intensity": 14, "raman_active": false, "kinetic_energy": "K 66%, N 17%"}, {"frequency_cm-1": 118, "symmetry": "Bu", "relative_intensity": null, "raman_active": false, "kinetic_energy": "Na 32%, N 30%, K 29%"}, {"frequency_cm-1": 130, "symmetry": "Ag", "relative_intensity": null, "raman_active": true, "kinetic_energy": "N 51%, K 36%"}, {"frequency_cm-1": 130, "symmetry": "Eg", "relative_intensity": null, "raman_active": true, "kinetic_energy": "K 41%, N 38%"}, {"frequency_cm-1": 131, "symmetry": "Eu (⊥ c)", "relative_intensity": 6, "raman_active": false, "kinetic_energy": "K 59%, Na 19%, N 16%"}, {"frequency_cm-1": 133, "symmetry": "Bg", "relative_intensity": null, "raman_active": true, "kinetic_energy": "Na 49%, N 41%"}, {"frequency_cm-1": 143, "symmetry": "Eg", "relative_intensity": null, "raman_active": true, "kinetic_energy": "N 59%, K 27%", "motion": "shifts NH₂ groups"}, {"frequency_cm-1": 146, "symmetry": "Eu (⊥ c)", "relative_intensity": 100, "raman_active": false, "kinetic_energy": "N 51%, K 44%"}, {"frequency_cm-1": 147, "symmetry": "Bu", "relative_intensity": null, "raman_active": false, "kinetic_energy": "N 85%", "motion": "shifts NH₂ groups"}, {"frequency_cm-1": 153, "symmetry": "Eg", "relative_intensity": null, "raman_active": true, "kinetic_energy": "N 79%", "motion": "shifts NH₂ groups"}, {"frequency_cm-1": 155, "symmetry": "Ag", "relative_intensity": null, "raman_active": true, "kinetic_energy": "N 57%, Na 31%", "motion": "shifts NH₂ groups"}, {"frequency_cm-1": 159, "symmetry": "Bg", "relative_intensity": null, "raman_active": true, "kinetic_energy": "N 59%, Na 20%", "motion": "shifts NH₂ groups"}, {"frequency_cm-1": 160, "symmetry": "Au (∥ c)", "relative_intensity": 47, "raman_active": false, "kinetic_energy": "N 85%", "motion": "shifts NH₂ groups"}, {"frequency_cm-1": 165, "symmetry": "Bu", "relative_intensity": null, "raman_active": false, "kinetic_energy": "N 84%", "motion": "shifts NH₂ groups"}, {"frequency_cm-1": 168, "symmetry": "Eu (⊥ c)", "relative_intensity": 2, "raman_active": false, "kinetic_energy": "N 51%, Na 22%, K 19%"}, {"frequency_cm-1": 173, "symmetry": "Au (∥ c)", "relative_intensity": 0, "raman_active": false, "kinetic_energy": "N 71%, H 18%", "motion": "shifts NH₂ groups"}, {"frequency_cm-1": 180, "symmetry": "Eg", "relative_intensity": null, "raman_active": true, "kinetic_energy": "N 65%, K 23%", "motion": "shifts NH₂ groups"}, {"frequency_cm-1": 187, "symmetry": "Eu (⊥ c)", "relative_intensity": 29, "raman_active": false, "kinetic_energy": "N 66%, K 24%", "motion": "shifts NH₂ groups"}, {"frequency_cm-1": 190, "symmetry": "Ag", "relative_intensity": null, "raman_active": true, "kinetic_energy": "Na 63%, N 27%"}, {"frequency_cm-1": 202, "symmetry": "Bg", "relative_intensity": null, "raman_active": true, "kinetic_energy": "N 58%, H 20%, Na 20%", "motion": "shifts NH₂ groups"}, {"frequency_cm-1": 207, "symmetry": "Au (∥ c)", "relative_intensity": 0, "raman_active": false, "kinetic_energy": "N 67%, H 23%", "motion": "shifts NH₂ groups"}, {"frequency_cm-1": 214, "symmetry": "Ag", "relative_intensity": null, "raman_active": true, "kinetic_energy": "N 85%", "motion": "shifts NH₂ groups"}, {"frequency_cm-1": 215, "symmetry": "Bu", "relative_intensity": null, "raman_active": false, "kinetic_energy": "N 68%, H 24%", "motion": "shifts NH₂ groups"}, {"frequency_cm-1": 215, "symmetry": "Bg", "relative_intensity": null, "raman_active": true, "kinetic_energy": "Na 43%, N 41%"}, {"frequency_cm-1": 227, "symmetry": "Eu (⊥ c)", "relative_intensity": 41, "raman_active": false, "kinetic_energy": "N 59%, Na 35%", "motion": "shifts NH₂ groups"}, {"frequency_cm-1": 231, "symmetry": "Ag", "relative_intensity": null, "raman_active": true, "kinetic_energy": "N 82%", "motion": "shifts NH₂ groups"}, {"frequency_cm-1": 238, "symmetry": "Bg", "relative_intensity": null, "raman_active": true, "kinetic_energy": "N 78%", "motion": "shifts NH₂ groups"}, {"frequency_cm-1": 254, "symmetry": "Eu (⊥ c)", "relative_intensity": 0, "raman_active": false, "kinetic_energy": "N 67%, H 25%", "motion": "shifts NH₂ groups"}, {"frequency_cm-1": 273, "symmetry": "Eg", "relative_intensity": null, "raman_active": true, "kinetic_energy": "H 59%, Na 23%, N 18%", "motion": "turns NH₂ groups"}, {"frequency_cm-1": 273, "symmetry": "Bg", "relative_intensity": null, "raman_active": true, "kinetic_energy": "N 85%", "motion": "shifts NH₂ groups"}, {"frequency_cm-1": 273, "symmetry": "Ag", "relative_intensity": null, "raman_active": true, "kinetic_energy": "N 80%, H 18%", "motion": "shifts NH₂ groups"}, {"frequency_cm-1": 276, "symmetry": "Eu (⊥ c)", "relative_intensity": 35, "raman_active": false, "kinetic_energy": "N 47%, Na 36%, H 15%"}, {"frequency_cm-1": 291, "symmetry": "Bu", "relative_intensity": null, "raman_active": false, "kinetic_energy": "H 41%, N 30%, Na 29%"}, {"frequency_cm-1": 293, "symmetry": "Au (∥ c)", "relative_intensity": 61, "raman_active": false, "kinetic_energy": "Na 49%, N 40%"}, {"frequency_cm-1": 294, "symmetry": "Ag", "relative_intensity": null, "raman_active": true, "kinetic_energy": "Na 48%, N 38%"}, {"frequency_cm-1": 301, "symmetry": "Bg", "relative_intensity": null, "raman_active": true, "kinetic_energy": "N 40%, Na 38%, H 21%"}, {"frequency_cm-1": 312, "symmetry": "Au (∥ c)", "relative_intensity": 25, "raman_active": false, "kinetic_energy": "H 88%", "motion": "turns NH₂ groups"}, {"frequency_cm-1": 314, "symmetry": "Eg", "relative_intensity": null, "raman_active": true, "kinetic_energy": "H 46%, N 28%, Na 23%"}, {"frequency_cm-1": 327, "symmetry": "Eu (⊥ c)", "relative_intensity": 61, "raman_active": false, "kinetic_energy": "H 68%, N 24%", "motion": "turns NH₂ groups"}, {"frequency_cm-1": 332, "symmetry": "Bu", "relative_intensity": null, "raman_active": false, "kinetic_energy": "H 92%", "motion": "turns NH₂ groups"}, {"frequency_cm-1": 341, "symmetry": "Ag", "relative_intensity": null, "raman_active": true, "kinetic_energy": "H 86%", "motion": "turns NH₂ groups"}, {"frequency_cm-1": 349, "symmetry": "Bg", "relative_intensity": null, "raman_active": true, "kinetic_energy": "H 59%, N 34%", "motion": "turns NH₂ groups"}, {"frequency_cm-1": 355, "symmetry": "Eg", "relative_intensity": null, "raman_active": true, "kinetic_energy": "H 83%", "motion": "turns NH₂ groups"}, {"frequency_cm-1": 361, "symmetry": "Au (∥ c)", "relative_intensity": 12, "raman_active": false, "kinetic_energy": "H 82%, N 17%", "motion": "turns NH₂ groups"}, {"frequency_cm-1": 380, "symmetry": "Bu", "relative_intensity": null, "raman_active": false, "kinetic_energy": "H 91%", "motion": "turns NH₂ groups"}, {"frequency_cm-1": 385, "symmetry": "Bu", "relative_intensity": null, "raman_active": false, "kinetic_energy": "H 60%, N 22%, Na 16%", "motion": "turns NH₂ groups"}, {"frequency_cm-1": 390, "symmetry": "Ag", "relative_intensity": null, "raman_active": true, "kinetic_energy": "H 90%", "motion": "turns NH₂ groups"}, {"frequency_cm-1": 414, "symmetry": "Eg", "relative_intensity": null, "raman_active": true, "kinetic_energy": "H 93%", "motion": "turns NH₂ groups"}, {"frequency_cm-1": 418, "symmetry": "Eu (⊥ c)", "relative_intensity": 29, "raman_active": false, "kinetic_energy": "H 93%", "motion": "turns NH₂ groups"}, {"frequency_cm-1": 456, "symmetry": "Eg", "relative_intensity": null, "raman_active": true, "kinetic_energy": "H 98%", "motion": "turns NH₂ groups"}, {"frequency_cm-1": 481, "symmetry": "Eu (⊥ c)", "relative_intensity": 14, "raman_active": false, "kinetic_energy": "H 97%", "motion": "turns NH₂ groups"}, {"frequency_cm-1": 488, "symmetry": "Au (∥ c)", "relative_intensity": 14, "raman_active": false, "kinetic_energy": "H 93%", "motion": "turns NH₂ groups"}, {"frequency_cm-1": 489, "symmetry": "Bg", "relative_intensity": null, "raman_active": true, "kinetic_energy": "H 95%", "motion": "turns NH₂ groups"}, {"frequency_cm-1": 516, "symmetry": "Au (∥ c)", "relative_intensity": 9, "raman_active": false, "kinetic_energy": "H 98%", "motion": "turns NH₂ groups"}, {"frequency_cm-1": 520, "symmetry": "Ag", "relative_intensity": null, "raman_active": true, "kinetic_energy": "H 92%", "motion": "turns NH₂ groups"}, {"frequency_cm-1": 522, "symmetry": "Eg", "relative_intensity": null, "raman_active": true, "kinetic_energy": "H 99%", "motion": "turns NH₂ groups"}, {"frequency_cm-1": 534, "symmetry": "Eu (⊥ c)", "relative_intensity": 35, "raman_active": false, "kinetic_energy": "H 92%", "motion": "turns NH₂ groups"}, {"frequency_cm-1": 543, "symmetry": "Bg", "relative_intensity": null, "raman_active": true, "kinetic_energy": "H 97%", "motion": "turns NH₂ groups"}, {"frequency_cm-1": 544, "symmetry": "Bu", "relative_intensity": null, "raman_active": false, "kinetic_energy": "H 95%", "motion": "turns NH₂ groups"}, {"frequency_cm-1": 562, "symmetry": "Bu", "relative_intensity": null, "raman_active": false, "kinetic_energy": "H 94%", "motion": "turns NH₂ groups"}, {"frequency_cm-1": 563, "symmetry": "Ag", "relative_intensity": null, "raman_active": true, "kinetic_energy": "H 95%", "motion": "turns NH₂ groups"}, {"frequency_cm-1": 565, "symmetry": "Bg", "relative_intensity": null, "raman_active": true, "kinetic_energy": "H 92%", "motion": "turns NH₂ groups"}, {"frequency_cm-1": 572, "symmetry": "Au (∥ c)", "relative_intensity": 14, "raman_active": false, "kinetic_energy": "H 95%", "motion": "turns NH₂ groups"}, {"frequency_cm-1": 1525, "symmetry": "Bu", "relative_intensity": null, "raman_active": false, "kinetic_energy": "H 92%", "motion": "bends NH₂ groups"}, {"frequency_cm-1": 1527, "symmetry": "Ag", "relative_intensity": null, "raman_active": true, "kinetic_energy": "H 93%", "motion": "bends NH₂ groups"}, {"frequency_cm-1": 1543, "symmetry": "Eg", "relative_intensity": null, "raman_active": true, "kinetic_energy": "H 92%", "motion": "bends NH₂ groups"}, {"frequency_cm-1": 1543, "symmetry": "Eu (⊥ c)", "relative_intensity": 2, "raman_active": false, "kinetic_energy": "H 92%", "motion": "bends NH₂ groups"}, {"frequency_cm-1": 1549, "symmetry": "Eu (⊥ c)", "relative_intensity": 24, "raman_active": false, "kinetic_energy": "H 92%", "motion": "bends NH₂ groups"}, {"frequency_cm-1": 1549, "symmetry": "Bg", "relative_intensity": null, "raman_active": true, "kinetic_energy": "H 92%", "motion": "bends NH₂ groups"}, {"frequency_cm-1": 1550, "symmetry": "Ag", "relative_intensity": null, "raman_active": true, "kinetic_energy": "H 92%", "motion": "bends NH₂ groups"}, {"frequency_cm-1": 1570, "symmetry": "Au (∥ c)", "relative_intensity": 3, "raman_active": false, "kinetic_energy": "H 92%", "motion": "bends NH₂ groups"}, {"frequency_cm-1": 1577, "symmetry": "Bg", "relative_intensity": null, "raman_active": true, "kinetic_energy": "H 92%", "motion": "bends NH₂ groups"}, {"frequency_cm-1": 3356, "symmetry": "Eu (⊥ c)", "relative_intensity": 25, "raman_active": false, "kinetic_energy": "H 96%", "motion": "stretches N–H symmetrically"}, {"frequency_cm-1": 3356, "symmetry": "Ag", "relative_intensity": null, "raman_active": true, "kinetic_energy": "H 96%", "motion": "stretches N–H symmetrically"}, {"frequency_cm-1": 3356, "symmetry": "Bg", "relative_intensity": null, "raman_active": true, "kinetic_energy": "H 96%", "motion": "stretches N–H symmetrically"}, {"frequency_cm-1": 3368, "symmetry": "Eg", "relative_intensity": null, "raman_active": true, "kinetic_energy": "H 95%", "motion": "stretches N–H symmetrically"}, {"frequency_cm-1": 3368, "symmetry": "Eu (⊥ c)", "relative_intensity": 38, "raman_active": false, "kinetic_energy": "H 95%", "motion": "stretches N–H symmetrically"}, {"frequency_cm-1": 3369, "symmetry": "Au (∥ c)", "relative_intensity": 2, "raman_active": false, "kinetic_energy": "H 96%", "motion": "stretches N–H symmetrically"}, {"frequency_cm-1": 3369, "symmetry": "Bu", "relative_intensity": null, "raman_active": false, "kinetic_energy": "H 95%", "motion": "stretches N–H symmetrically"}, {"frequency_cm-1": 3370, "symmetry": "Bg", "relative_intensity": null, "raman_active": true, "kinetic_energy": "H 96%", "motion": "stretches N–H symmetrically"}, {"frequency_cm-1": 3370, "symmetry": "Ag", "relative_intensity": null, "raman_active": true, "kinetic_energy": "H 95%", "motion": "stretches N–H symmetrically"}, {"frequency_cm-1": 3438, "symmetry": "Au (∥ c)", "relative_intensity": 9, "raman_active": false, "kinetic_energy": "H 92%", "motion": "stretches N–H antisymmetrically"}, {"frequency_cm-1": 3438, "symmetry": "Eg", "relative_intensity": null, "raman_active": true, "kinetic_energy": "H 92%", "motion": "stretches N–H antisymmetrically"}, {"frequency_cm-1": 3439, "symmetry": "Bu", "relative_intensity": null, "raman_active": false, "kinetic_energy": "H 92%", "motion": "stretches N–H antisymmetrically"}, {"frequency_cm-1": 3452, "symmetry": "Eg", "relative_intensity": null, "raman_active": true, "kinetic_energy": "H 92%", "motion": "stretches N–H antisymmetrically"}, {"frequency_cm-1": 3452, "symmetry": "Eu (⊥ c)", "relative_intensity": 8, "raman_active": false, "kinetic_energy": "H 92%", "motion": "stretches N–H antisymmetrically"}, {"frequency_cm-1": 3452, "symmetry": "Au (∥ c)", "relative_intensity": 5, "raman_active": false, "kinetic_energy": "H 92%", "motion": "stretches N–H antisymmetrically"}, {"frequency_cm-1": 3453, "symmetry": "Bg", "relative_intensity": null, "raman_active": true, "kinetic_energy": "H 92%", "motion": "stretches N–H antisymmetrically"}, {"frequency_cm-1": 3455, "symmetry": "Bu", "relative_intensity": null, "raman_active": false, "kinetic_energy": "H 92%", "motion": "stretches N–H antisymmetrically"}, {"frequency_cm-1": 3455, "symmetry": "Ag", "relative_intensity": null, "raman_active": true, "kinetic_energy": "H 92%", "motion": "stretches N–H antisymmetrically"}]}, "structure": {"cell": {"a": 6.995, "c": 12.298}, "sites": [["K", "2a", 0, 0, 0], ["K", "2f", 0.5, 0.5, 0.25], ["K", "4i", 0, 0.5, 0.152], ["Na", "4j", 0.3647, 0.3287, 0], ["N", "4j", 0.2749, 0.6599, 0], ["N", "8k", 0.1894, 0.7324, 0.3356], ["H", "8k", 0.0611, 0.668, 0.3521], ["H", "8k", 0.1512, 0.8344, 0.2802], ["H", "8k", 0.2501, 0.2927, 0.4351]], "relaxed_in": "r²SCAN", "starting_structure": "a measured one from the Crystallography Open Database"}, "ground_state": {"method": "r²SCAN", "program": "dft", "energy_above_hull_meV_per_atom": 0, "magnetic_order": "none"}, "notes_on_the_results": {"notes": ["The Born charges, as means over directions and each element's atoms, are 1.07 for K, 0.95 for Na, −1.14 for N and 0.05 for H. A line's dipole needn't follow from the mean Born charges, since their principal values run from −1.52 to −0.89 for N and from −0.32 to 0.29 for H."]}, "run_times": {"this_property": ["r²SCAN DFPT Γ-point phonons, permittivity and Born charges with their ground state (48 atoms, 36 k-points, further k-points of its own for the field's response): 2.0 min on 16 vCPUs (AMD EPYC)."]}}